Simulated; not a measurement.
{"formula": "RbMoO3(IO3)", "space_group": "Pna2_1", "property": "point defect", "of": {"defect": "Ba on Rb's site"}, "method": {"name": "HSE06 supercell at one k-point, with the atoms held where r²SCAN left them after a search in PBEsol, and corrected for its size", "program": "VASP 6.6.1, with our DFT code for the band gap and the permittivities, and pydefect 0.10.1 for the correction"}, "notes": ["Charges from +1 to −1 were calculated, in a supercell of 72 atoms whose images lie 10.7 Å apart. There, at one mean-value k-point, away from Γ, VASP relaxed ten defect structures with PBEsol, and then, with r²SCAN, the best at each charge that the defect held. A relaxation stops, often at its first step in the second functional, once it is predicted to gain under 4 meV more in the first or 8 meV in the second, and that gain is counted. One that runs out of steps may have up to 50 meV left. The size correction (after Kumagai and Oba) uses a static permittivity of 9 to 22 by axis.", "Only the nearest neighbours are listed, so longer bonds may be left out.", "In such a compound of Mo, HSE06's gap may be too wide as well as too narrow, and the levels' depths err with it.", "The remaining notes are on the crystal's structure and ground state.", "The gap in r²SCAN is typically 20 to 30% too narrow, by our tests."], "caution": "Some of these results are doubtful; see the notes after them.", "values": {"host_band_gap_eV": 3.76, "stable_charges": [1, 0], "further_charges_may_be_stable": true, "transition_levels": [{"charges": "+1/0", "above_valence_band_eV": null, "below_conduction_band_eV": null}]}, "structure": {"cell": {"a": 7.744, "b": 10.315, "c": 7.38}, "sites": [["Rb", "4a", 0.0198, 0.1193, 0], ["Mo", "4a", 0.0073, 0.4697, 0.2326], ["I", "4a", 0.2219, 0.7407, 0.0678], ["O", "4a", 0.0611, 0.5183, 0.9744], ["O", "4a", 0.0717, 0.1556, 0.5623], ["O", "4a", 0.1319, 0.6516, 0.6687], ["O", "4a", 0.1359, 0.6596, 0.2705], ["O", "4a", 0.2016, 0.3916, 0.2653], ["O", "4a", 0.2193, 0.39, 0.684]], "relaxed_in": "r²SCAN", "starting_structure": "a measured one from the Crystallography Open Database"}, "ground_state": {"method": "r²SCAN", "program": "our DFT code", "energy_above_hull_meV_per_atom": 0, "magnetic_order": "none"}, "notes_on_the_results": {"notes": ["VASP then ran HSE06 on two of the defect's structures and on the perfect cell, with the atoms held. Those are the states that were stable in r²SCAN or might become so, and the hybrid hasn't tested any other charge. The valence-band top is the perfect cell's highest level, moved by r²SCAN's step from its k-point to the true top, and the gap of 3.8 eV is HSE06's by our DFT code. These values leave out spin–orbit coupling, which hardly changes the ground state's gap.", "As the Fermi level rises through the gap, the defect's charge goes from +1 to 0. (+1/0) isn't settled: at a charge of 0, the study in r²SCAN, with self-interaction taken out, traps its electron, and the hybrid binds it less than that study does, and by under 0.6 eV if at all, on a structure from that study. It isn't known whether the defect can turn negative.", "Counting from the valence-band top, the study from r²SCAN's energies, in the same gap, has (+1/0) at 2.89 eV. That study's energy at a charge of 0 isn't plain r²SCAN's, whose self-interaction tends to spread a carrier. The trapped electron's energy is taken from its orbital, as calculated in the same structure without that carrier.", "At a charge of +1, it has 9 O at 2.80 to 3.32 Å, where Rb had 9 O at 2.92 to 3.39 Å.", "With self-interaction taken out, the study in r²SCAN traps an electron 0.86 eV from the conduction-band bottom, at a charge of 0. Methods can differ by half an eV or more on such a carrier, even on one structure.", "At a charge of −1 the extra electrons spread widely from each of the search's usual starting structures that settled in PBEsol, whose conduction band lies too low. So four distorted starting structures were relaxed again at a k-point where that band lies 0.12 eV higher. None gave a settled structure with those electrons localised in the gap. A DX centre isn't ruled out.", "These further numbers aren't settled. A state at a charge of 0 isn't counted, since a carrier is bound less than in r²SCAN with its self-interaction taken out. If it is counted, then by HSE06's own states, at +1 and 0, (+1/0) lies 0.47 eV below the conduction-band bottom.", "No starting structure put a second electron into the first one's distortion, so a state with two may lie lower than any here, which would deepen its level or add one."], "on_the_method": {"known_error": "Twenty donors' levels were 0.13 eV from measured ones on average, but the eight deeper than 0.1 eV were 0.3 off and the worst 1.2."}}, "run_times": {"this_property": ["Our DFT code, r²SCAN single point (36 atoms, 3×3×3 k-mesh): 49 s on 4 vCPUs (Intel Xeon).", "Our DFT code, HSE06 single point with band energies (36 atoms, 3×3×3 k-mesh, bands at 2 k-points): 3.5 min on 32 vCPUs (Intel Xeon).", "Our DFT code, r²SCAN single point with band energies (36 atoms, 32 k-points, bands at 4 k-points): 21 s on 16 vCPUs (Intel Xeon).", "Our DFT code, r²SCAN DFPT Γ-point phonons, permittivity and Born charges with their ground state (36 atoms, 36 k-points, further k-points of its own for the field's response): 7.3 min on 16 vCPUs (Intel Xeon).", "pydefect, finite-size charge corrections, 18 runs: 2 to 3 s each on 4 vCPUs, summing to 38 s.", "Its runs, timed or not, include those on the perfect crystal, and the semilocal search for the defect's structures."]}}